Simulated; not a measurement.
{"material": "amorphous SiO₂/largely crystalline HfO₂ with an oxide layer of 75% Ho and 25% Nb", "family": "dipole layers between amorphous silica and largely crystalline hafnia", "design": {"dopant": "Nb", "codopant": "Ho", "share": 75}, "added_cations_1e14_per_cm2": {"Ho": 5.44, "Nb": 1.81}, "method": "Learned potentials made this structure. NEP89 quenched the two films, and PET-MAD relaxed them, and then, with every mass set to 25 u, melted the middle of the stack at 5000 K, held it at 3200 K for 4.5 ps, cooled it to 1400 K in 9 ps and then to 100 K, and relaxed it. r²SCAN in our DFT code at 500 eV (PAW, Γ point, dipole correction) then relaxed it for up to 12 steps, towards 0.12 eV/Å. Atoms tagged 0 stayed where the potentials put them, and those tagged 2 moved as one body. The undoped stacks' and crystalline oxides' values were calculated beforehand in our DFT code, with the same PAW files. A threshold shift is the vacuum step of a blank, which is the same stack with a layer of HfO₂, less this stack's. The learned potential is poor for open 4f shells, so it melted Y in place of Ho, and only the DFT relaxation tells the two apart. There Ho is trivalent, with its 4f electrons held in the core, so their levels are left out of the gap.", "check_against_measurements": "This method missed its check: for six elements, differences between mean shifts were 0.32 V off, where 0.25 was allowed and predicting no change gives 0.44. That supports a large change's direction, and not its size. The other quantities are unchecked. No measured shift was compared for Ho. No measured shift was compared for Nb.", "limits": "There is no silicon channel, gate metal or fixed charge, and the layer was put at the interface by hand. The potentials have no explicit long-range electrostatics. PET-MAD's energies favour large dipoles more than r²SCAN's do, so it probably exaggerates differences between layers. The slab's free faces can set its gap. The melt's height is fixed by an assumed volume for each oxide, which the added thickness mostly repeats.", "note": "This is one small glass. Its step scatters from glass to glass by 0.6 to 1.2 V, depending on the layer, so only the mean of many is a prediction. A state's shares are as our DFT code divides it among the atoms, and another division would give other shares.", "caution": "Some of these results are doubtful; see the notes after them.", "zero_of_the_shifts": "The blank only adds HfO₂ to HfO₂, which should shift nothing, yet its vacuum step lies 0.26 ± 0.05 V from that of the stack with no layer, for an unknown cause. So the zero of these shifts is unsure by about that much, and those from the blank were mostly more negative than the measured ones.", "threshold_shift_of_all_cells_V": {"mean": -0.393, "standard_error": 0.077, "cells": 127, "mean_from_the_stack_with_no_layer": -0.137}, "r2SCAN": {"vacuum_step_hafnia_less_silica_eV": -0.886, "slab_gap_eV": 3.802, "highest_filled_state_shares": {"O": 0.95, "Si": 0.0, "Hf": 0.04, "Ho": 0.0, "Nb": 0.0}, "lowest_empty_state_shares": {"O": 0.31, "Si": 0.0, "Hf": 0.03, "Ho": 0.02, "Nb": 0.64}, "threshold_shift_V": 0.002, "largest_force_left_eV_per_angstrom": 0.246, "dopants": {"Ho": {"effective_coordination_number": 5.52, "oxygen_bond_angstrom": 2.243, "share_of_its_oxygens_on_Si": 0.25, "share_of_its_oxygens_on_Hf": 0.75}, "Nb": {"effective_coordination_number": 4.27, "oxygen_bond_angstrom": 1.911, "share_of_its_oxygens_on_Si": 0.2, "share_of_its_oxygens_on_Hf": 0.6}}, "Si_O_Si_bridges": 44, "oxygens_on_one_Si": 8, "O_O_bonds": 0}, "structure_from_the_learned_potentials": {"cell_angstrom": [10.5, 10.5, 29.0], "elements": "O Si O O O O Si O O O Si O O Si O O Si Si Si O O Si O O O Si Si O Si O O O Si O O Si Si O O Si O Si O Si O O O O Si Si O O Si O O Si O O Si O O O O O O O Si O O O Si O O O Hf O O O O O Hf O O Hf O O Hf O O O Hf O O O Hf O O O Hf O Hf O O O O O O O O O O O Hf O O Hf Hf Hf O O Hf O O Hf Hf Hf Hf Hf Hf Hf O O O Hf Hf Hf O O O O O O Hf O Ho O O O O O Nb Ho O Ho Ho Ho Nb Ho O O O O O O O O", "tags": "0100100010110011011101001011001101001001100010000001001000010111011011111122122211121122122121122121112221121222221121222221212221111111211112121111111111111111111111", "positions_angstrom": [[7.891, 5.193, 6.211], [9.22, 2.254, 10.443], [6.822, 0.282, 7.941], [1.609, 0.13, 7.891], [2.316, 1.288, 9.869], [0.536, 1.276, 5.77], [8.693, 3.921, 6.875], [8.406, 7.182, 7.912], [2.724, 4.022, 16.045], [0.491, 7.145, 7.804], [8.556, 4.999, 9.857], [7.88, 1.708, 9.726], [2.058, 3.404, 5.261], [9.74, 7.282, 8.851], [9.689, 6.139, 9.982], [6.884, 8.619, 9.734], [4.563, 2.6, 8.15], [1.254, 8.306, 10.585], [3.796, 3.912, 10.839], [7.151, 5.787, 10.007], [5.439, 8.671, 7.644], [10.425, 8.244, 13.417], [3.94, 5.146, 5.122], [1.858, 6.798, 5.532], [3.162, 5.002, 9.801], [4.308, 0.776, 5.821], [6.348, 7.177, 10.376], [2.288, 9.523, 10.875], [6.03, 9.64, 8.794], [7.02, 7.79, 5.738], [6.555, 7.453, 11.949], [3.858, 0.83, 11.946], [7.302, 1.797, 8.207], [10.35, 8.562, 9.723], [4.41, 7.724, 5.376], [0.564, 7.515, 6.208], [7.207, 7.546, 13.462], [9.622, 7.086, 5.58], [4.414, 2.258, 5.072], [3.037, 1.984, 12.882], [9.747, 1.574, 11.793], [1.221, 1.483, 8.694], [6.127, 2.892, 8.247], [3.434, 6.524, 5.858], [8.334, 6.014, 18.213], [3.928, 3.719, 7.195], [5.436, 10.142, 5.464], [4.317, 1.161, 7.412], [8.194, 6.815, 6.332], [3.628, 3.622, 5.606], [8.135, 2.38, 6.923], [0.701, 7.818, 12.046], [0.884, 2.815, 6.19], [3.536, 6.479, 7.468], [10.302, 1.828, 9.321], [1.424, 10.497, 6.269], [8.848, 4.271, 8.436], [2.868, 0.084, 5.533], [5.616, 8.594, 6.027], [8.911, 3.799, 10.88], [0.703, 9.109, 5.951], [8.83, 7.896, 13.392], [2.668, 3.194, 11.856], [4.74, 10.228, 9.726], [10.112, 3.799, 6.102], [4.24, 2.764, 9.736], [3.445, 6.452, 9.141], [1.507, 2.741, 7.706], [4.838, 6.999, 9.816], [0.118, 9.879, 13.63], [3.347, 0.195, 10.499], [2.209, 7.312, 9.74], [3.135, 3.26, 20.062], [5.798, 3.901, 15.751], [10.107, 0.593, 22.398], [8.36, 9.976, 22.112], [10.037, 0.88, 20.176], [6.608, 9.654, 23.923], [8.358, 7.253, 21.919], [8.355, 2.003, 21.912], [1.9, 10.105, 15.113], [6.629, 0.793, 20.257], [1.166, 3.717, 18.341], [4.856, 8.507, 23.5], [0.207, 0.053, 16.292], [9.958, 3.529, 20.058], [1.356, 8.509, 23.504], [1.356, 4.73, 22.114], [1.279, 1.171, 18.292], [4.856, 9.978, 22.109], [8.356, 3.254, 23.498], [10.459, 4.909, 16.534], [8.357, 4.728, 22.112], [2.862, 8.959, 16.623], [8.217, 7.294, 19.767], [3.108, 1.962, 23.868], [3.111, 7.213, 23.876], [8.64, 3.471, 17.957], [6.607, 5.842, 22.403], [3.404, 8.534, 19.435], [10.043, 10.377, 18.22], [8.217, 0.893, 18.161], [4.854, 4.729, 22.113], [6.603, 7.214, 23.871], [6.606, 1.962, 23.866], [3.138, 6.107, 20.288], [5.641, 0.858, 15.719], [4.853, 7.254, 21.916], [4.954, 5.991, 18.198], [4.854, 2.003, 21.912], [10.103, 1.961, 23.871], [1.356, 9.978, 22.111], [3.106, 0.593, 22.397], [1.353, 7.256, 21.922], [5.814, 8.711, 17.193], [8.294, 2.247, 19.755], [8.358, 8.506, 23.502], [4.468, 2.372, 16.041], [3.105, 9.655, 23.924], [1.353, 2.006, 21.914], [4.855, 3.254, 23.498], [10.108, 9.653, 23.927], [10.104, 7.211, 23.88], [1.584, 7.405, 19.724], [10.106, 5.844, 22.406], [1.273, 2.372, 19.905], [1.355, 3.256, 23.5], [6.608, 0.591, 22.396], [3.105, 5.844, 22.405], [4.662, 8.4, 15.615], [3.0, 0.758, 20.242], [10.176, 6.379, 20.034], [6.485, 8.556, 19.85], [4.836, 2.051, 19.776], [4.938, 7.212, 19.764], [6.676, 9.997, 18.463], [6.606, 4.402, 23.926], [6.646, 6.078, 20.318], [8.671, 8.892, 18.588], [1.0, 9.146, 18.936], [4.671, 3.069, 17.957], [10.106, 4.401, 23.928], [2.862, 10.219, 18.379], [3.104, 4.402, 23.928], [5.138, 5.0, 14.002], [9.936, 2.427, 14.753], [3.75, 9.668, 14.298], [6.554, 3.273, 19.662], [2.775, 1.1, 16.266], [4.261, 2.411, 13.898], [9.907, 4.804, 18.326], [5.639, 0.35, 13.711], [7.85, 0.736, 13.621], [1.023, 2.617, 16.338], [1.775, 6.181, 15.867], [3.179, 4.678, 18.43], [9.611, 1.081, 13.607], [6.568, 4.528, 17.758], [3.93, 6.614, 15.107], [0.829, 7.774, 14.682], [6.904, 6.161, 14.181], [1.827, 1.334, 13.742], [1.672, 6.402, 18.021], [4.797, 0.454, 18.421], [4.874, 4.512, 11.856], [6.303, 8.714, 14.202]]}, "structure_after_r2SCAN": {"cell_angstrom": [10.5, 10.5, 29.0], "elements": "O Si O O O O Si O O O Si O O Si O O Si Si Si O O Si O O O Si Si O Si O O O Si O O Si Si O O Si O Si O Si O O O O Si Si O O Si O O Si O O Si O O O O O O O Si O O O Si O O O Hf O O O O O Hf O O Hf O O Hf O O O Hf O O O Hf O O O Hf O Hf O O O O O O O O O O O Hf O O Hf Hf Hf O O Hf O O Hf Hf Hf Hf Hf Hf Hf O O O Hf Hf Hf O O O O O O Hf O Ho O O O O O Nb Ho O Ho Ho Ho Nb Ho O O O O O O O O", "tags": "0100100010110011011101001011001101001001100010000001001000010111011011111122122211121122122121122121112221121222221121222221212221111111211112121111111111111111111111", "positions_angstrom": [[7.891, 5.193, 6.211], [9.217, 2.207, 10.48], [6.822, 0.282, 7.941], [1.609, 0.13, 7.891], [2.317, 1.275, 9.86], [0.536, 1.276, 5.77], [8.693, 3.921, 6.875], [8.406, 7.182, 7.912], [2.738, 3.987, 15.592], [0.491, 7.145, 7.804], [8.583, 4.977, 9.864], [7.876, 1.705, 9.719], [2.058, 3.404, 5.261], [9.74, 7.282, 8.851], [9.707, 6.131, 9.969], [6.876, 8.616, 9.739], [4.563, 2.6, 8.15], [1.255, 8.266, 10.511], [3.813, 3.917, 10.793], [7.178, 5.776, 9.99], [5.439, 8.671, 7.644], [10.387, 8.178, 13.179], [3.94, 5.146, 5.122], [1.858, 6.798, 5.532], [3.139, 4.99, 9.773], [4.308, 0.776, 5.821], [6.348, 7.146, 10.344], [2.265, 9.486, 10.852], [6.03, 9.64, 8.794], [7.02, 7.79, 5.738], [6.505, 7.41, 11.918], [3.877, 0.783, 11.844], [7.302, 1.797, 8.207], [10.34, 8.58, 9.688], [4.41, 7.724, 5.376], [0.564, 7.515, 6.208], [7.185, 7.415, 13.411], [9.622, 7.086, 5.58], [4.414, 2.258, 5.072], [3.08, 1.933, 12.766], [9.622, 1.458, 11.809], [1.221, 1.483, 8.694], [6.127, 2.892, 8.247], [3.434, 6.524, 5.858], [8.268, 6.004, 17.641], [3.928, 3.719, 7.195], [5.436, 10.142, 5.464], [4.317, 1.161, 7.412], [8.194, 6.815, 6.332], [3.628, 3.622, 5.606], [8.135, 2.38, 6.923], [0.704, 7.595, 11.892], [0.884, 2.815, 6.19], [3.536, 6.479, 7.468], [10.314, 1.825, 9.345], [1.424, 10.497, 6.269], [8.848, 4.271, 8.436], [2.868, 0.084, 5.533], [5.616, 8.594, 6.027], [8.934, 3.774, 10.881], [0.703, 9.109, 5.951], [8.806, 7.785, 13.263], [2.712, 3.201, 11.827], [4.719, 10.189, 9.685], [10.112, 3.799, 6.102], [4.233, 2.748, 9.721], [3.455, 6.431, 9.114], [1.507, 2.741, 7.706], [4.851, 6.962, 9.773], [0.174, 9.788, 13.167], [3.323, 0.142, 10.438], [2.232, 7.323, 9.658], [2.996, 3.227, 19.587], [5.882, 3.615, 15.489], [9.998, 0.526, 21.835], [8.25, 9.91, 21.548], [9.903, 0.798, 19.608], [6.498, 9.588, 23.36], [8.249, 7.186, 21.356], [8.245, 1.936, 21.349], [1.886, 9.936, 14.661], [6.525, 0.74, 19.704], [1.085, 3.675, 17.808], [4.747, 8.44, 22.937], [0.002, 0.139, 15.615], [9.877, 3.478, 19.538], [1.246, 8.442, 22.941], [1.246, 4.663, 21.551], [1.096, 1.134, 17.726], [4.747, 9.911, 21.546], [8.246, 3.187, 22.935], [10.404, 4.883, 16.015], [8.248, 4.661, 21.549], [2.746, 8.84, 16.212], [8.122, 7.261, 19.218], [2.998, 1.895, 23.304], [3.002, 7.146, 23.313], [8.532, 3.45, 17.461], [6.497, 5.775, 21.84], [3.238, 8.546, 18.987], [9.89, 10.349, 17.651], [8.093, 0.872, 17.618], [4.745, 4.662, 21.549], [6.494, 7.147, 23.308], [6.496, 1.895, 23.302], [3.061, 6.098, 19.721], [5.677, 0.5, 15.507], [4.743, 7.187, 21.353], [4.813, 5.959, 17.611], [4.745, 1.936, 21.349], [9.994, 1.894, 23.308], [1.246, 9.912, 21.548], [2.997, 0.526, 21.834], [1.244, 7.189, 21.358], [5.429, 8.467, 17.172], [8.219, 2.213, 19.222], [8.248, 8.439, 22.939], [4.576, 2.076, 15.849], [2.996, 9.588, 23.361], [1.244, 1.939, 21.351], [4.746, 3.187, 22.934], [9.999, 9.586, 23.364], [9.994, 7.144, 23.317], [1.491, 7.388, 19.196], [9.996, 5.777, 21.842], [1.158, 2.329, 19.361], [1.245, 3.189, 22.937], [6.499, 0.524, 21.833], [2.996, 5.777, 21.841], [4.561, 8.247, 15.362], [2.851, 0.728, 19.687], [10.071, 6.326, 19.484], [6.465, 8.572, 19.484], [4.72, 2.051, 19.293], [4.865, 7.294, 19.094], [6.567, 9.98, 18.029], [6.496, 4.335, 23.362], [6.535, 6.04, 19.678], [8.503, 8.867, 17.989], [0.841, 9.096, 18.326], [4.582, 3.128, 17.584], [9.996, 4.334, 23.365], [2.721, 10.21, 17.883], [2.995, 4.335, 23.364], [5.101, 4.83, 13.918], [9.85, 2.502, 14.492], [3.734, 9.505, 13.936], [6.478, 3.232, 19.227], [2.77, 0.923, 15.944], [4.342, 2.242, 13.766], [9.82, 4.766, 17.78], [5.683, 0.15, 13.471], [7.828, 0.539, 13.656], [1.088, 2.558, 15.832], [1.722, 6.069, 15.418], [3.075, 4.662, 17.971], [9.574, 0.945, 13.663], [6.484, 4.538, 17.419], [3.865, 6.518, 14.748], [0.816, 7.823, 14.468], [6.855, 6.039, 14.13], [1.817, 1.33, 13.574], [1.592, 6.356, 17.514], [4.681, 0.527, 17.895], [4.912, 4.518, 11.768], [6.313, 8.592, 14.168]]}, "notes_on_the_results": {"known_limit": "Where our DFT code holds a lanthanide's 4f shell in the core, it uses pslibrary's PAW files with an added f projector. That projector was set by agreement with VASP, so a repeat in VASP isn't wholly independent. "}, "run_times": ["melt and quench of 2 cells with the learned potential PET-MAD, 64 runs (166 atoms): 2,017 to 4,886 s each on 4 vCPUs (AMD EPYC, Intel Xeon).", "r²SCAN relaxation in our DFT code, 128 runs (166 atoms): 128 to 1,450 s each on 16 vCPUs (AMD EPYC, Intel Xeon).", "HSE06 single point in our DFT code, 4 runs (166 atoms): 413 to 630 s each on 16 vCPUs (AMD EPYC)."]}